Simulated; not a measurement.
{"formula": "NaTlCaBr4", "space_group": "Imma", "property": "refractive index and optical absorption", "method": {"name": "r²SCAN+rVV10 by independent particles, moved to HSE06's gap, without excitons, local fields, phonons or spin–orbit coupling", "program": "dft", "known_error": "In our tests on 54 crystals with direct gaps over 1.2 eV, it missed the refractive index measured below the gap by 3% on average, while Abbe numbers were about a quarter too high, and absorption near the edge was often only half the measured."}, "notes": ["The onsets share the error of HSE06's gap. In our tests on ten halides of Tl or Pb, HSE06 without spin–orbit coupling missed the measured gap by 0.3 eV on average, either way.", "In our tests on five halides of Tl or Pb, HSE06's gap with the coupling was 0.4 to 1.0 eV narrower than the measured one.", "Coordinates of k are in the reciprocal axes of the conventional cell.", "The remaining notes are on the crystal's structure and ground state.", "Without spin–orbit coupling, the gap in r²SCAN+rVV10 of a halide of Tl or Pb is typically about 10% too narrow.", "With spin–orbit coupling a gap in r²SCAN+rVV10 is usually too narrow, so it needn't be nearer the real one than the gap without."], "caution": "Some of these results are doubtful; see the notes after them.", "structure": {"cell": {"a": 8.833, "b": 10.134, "c": 10.429}, "sites": [["Na", "4a", 0, 0, 0], ["Tl", "4e", 0, 0.25, 0.6934], ["Ca", "4c", 0.25, 0.25, 0.25], ["Br", "8h", 0, 0.0637, 0.2718], ["Br", "8i", 0.2067, 0.25, -0.0216]], "relaxed_in": "r²SCAN+rVV10", "starting_structure": "a calculated one from the Alexandria database"}, "values": {"refractive_index_at_long_wavelengths": 1.84, "electronic_permittivity": 3.4, "refractive_index_at_589_nm": 1.9, "refractive_index_at_589_nm_by_polarisation": {"along a": 1.91, "along b": 1.89, "along c": 1.89}, "birefringence_at_long_wavelengths": 0.016, "birefringence_at_589_nm": 0.019, "abbe_number": 23, "onset_of_direct_absorption_at_1_per_μm_eV": 4.81, "onset_above_band_gap_eV": 0.18, "onset_of_direct_absorption_at_10_per_μm_eV": 4.96, "direct_absorption_at_589_nm_per_μm": 0, "efficiency_of_an_ideal_solar_cell_0.5_μm_thick_by_direct_absorption_percent": 0.0}, "ground_state": {"method": "r²SCAN+rVV10", "program": "dft", "energy_above_hull_meV_per_atom": 61, "magnetic_order": "none"}, "notes_on_the_results": {"notes": ["Every transition is moved up by 0.47 eV, which makes the least direct gap 4.81 eV, as in HSE06. The band gap in HSE06 is 4.63 eV, and without phonons nothing is absorbed between the two.", "The transition across r²SCAN+rVV10's least direct gap, at the zone-boundary point k = (0, 0.5, 0.5), is allowed: its Kane energy 2|p|²/m is 1.76 eV, as a mean over polarisations (0.00 along a, 2.4 along b and 2.9 along c).", "The polarisations' onsets lie close together: their spread, from where one reaches 1 per μm to where all do, is 0.07 eV.", "Up to 12 eV, the mean ε₂, smoothed by 0.1 eV, has peaks of 3.0 at 5.3 eV, 5.9 at 7.0 eV and 3.7 at 9.9 eV.", "Spin–orbit coupling, which is left out, narrows the least direct gap by 0.30 eV, and may move the onsets by as much.", "The remaining notes are on the crystal's structure and ground state.", "The crystal's relaxation moved far from the starting structure."]}, "run_times": {"this_property": ["HSE06 single point with band energies (14 atoms, 16 k-points, bands at 5 k-points): 28 s on 16 vCPUs (Intel Xeon).", "r²SCAN+rVV10 single point with independent-particle optics (14 atoms, 45 k-points, 151 bands, k·p interpolation between the k-points): 2.0 min on 4 vCPUs (Intel Xeon).", "r²SCAN+rVV10 single point with independent-particle optics (14 atoms, 45 k-points, 1 k-point for the optics, 48 empty bands): 50 s on 4 vCPUs (Intel Xeon).", "Together these used 19 vCPU-minutes."]}}